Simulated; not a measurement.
{"formula": "Hf2Mo4Ga3C3", "space_group": "C2/c", "property": "Bader charges", "method": {"name": "r²SCAN, with Bader's analysis of the density", "program": "our DFT code", "known_error": "In our tests on over 100 crystals, our DFT code's and VASP's mean charges of an element differed by 0.01 e in the median, and by about 0.3 e at most, in perchlorates, where our DFT code's match a calculation with all the electrons."}, "notes": ["A Bader charge is not an oxidation state: in a salt it's usually smaller, and in an alloy it also counts how the atoms share the space.", "Our own script averages the atoms' charges, and gives any maximum of the density on a bond between two like atoms of a non-metal or metalloid to those atoms.", "Electrons between the atoms, as in an electride, count as an atom's unless the density has a maximum there.", "The values leave out spin–orbit coupling."], "structure": {"cell": {"a": 9.368, "b": 5.433, "c": 13.578, "beta": 103.63}, "sites": [["Hf", "8f", 0.0473, 0.0828, 0.8944], ["Mo", "8f", 0.1108, 0.4162, 0.081], ["Mo", "8f", 0.2226, 0.4183, 0.4189], ["Ga", "4e", 0, 0.4996, 0.25], ["Ga", "8f", 0.2056, 0.1195, 0.2498], ["C", "4c", 0.25, 0.25, 0], ["C", "8f", 0.0818, 0.244, 0.5001]], "relaxed_in": "r²SCAN", "starting_structure": "a calculated one from the Open Quantum Materials Database"}, "values": {"mean_charges_e": {"Hf": 1.71, "Mo": 0.8, "Ga": -0.54, "C": -1.68}, "mean_basin_volumes_Å3": {"Hf": 13.4, "Mo": 14.1, "Ga": 18.0, "C": 10.3}}, "ground_state": {"method": "r²SCAN", "program": "our DFT code", "energy_above_hull_meV_per_atom": 54, "magnetic_order": "none"}, "run_times": {"this_property": ["Our DFT code, r²SCAN single point with Bader charges (24 atoms, 300 k-points): 56 s on 16 vCPUs (Intel Xeon)."]}}